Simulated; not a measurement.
{"formula": "Zr2V3Ge4", "space_group": "P2_1/c", "property": "plasma frequency and Fermi velocity", "method": {"name": "r²SCAN", "program": "The DFT code and BoltzTraP2 26.3.1", "known_error": "In our tests on 28 metals, its plasma frequencies missed the measured ones by 13% in the median and were mostly too high, most of all in the magnets Fe and FeSn, at 1.7 and 2.6 times the measured."}, "notes": ["BoltzTraP2 interpolated the bands from 1526 irreducible k-points. The sums over the Fermi surface are at 300 K, without spin–orbit coupling. The plasma frequency is Drude's, unscreened. All electrons are taken to have one mean free path λ, which isn't calculated. Correlations that make electrons heavier are left out.", "These are the figures of the magnetic order that is given, and can change much with that order."], "caution": "The crystal's structure or ground state is in some doubt; see the notes after the results.", "structure": {"cell": {"a": 6.753, "b": 6.754, "c": 6.658, "beta": 109.81}, "sites": [["Zr", "4e", 0.3116, 0.1721, 0.4457], ["V", "2a", 0, 0, 0], ["V", "4e", 0.2486, 0.6651, 0.2542], ["Ge", "4e", 0.0005, 0.6335, 0.8645], ["Ge", "4e", 0.4157, 0.5443, 0.6486]], "relaxed_in": "r²SCAN", "starting_structure": "a calculated one from the Alexandria database"}, "values": {"plasma_frequency_eV": 2.57, "rms_fermi_velocity_1e5_m_per_s": 2.85, "resistivity_times_mean_free_path_1e-16_ohm_m2": 22.3, "lowest_plasma_frequency_eV": 2.53, "highest_plasma_frequency_eV": 2.62, "resistivity_times_mean_free_path_along_best_axis_1e-16_ohm_m2": 21.7, "resistivity_times_mean_free_path_along_worst_axis_1e-16_ohm_m2": 22.7, "spin_polarisation_of_current_percent": 10}, "ground_state": {"method": "r²SCAN", "program": "dft", "energy_above_hull_meV_per_atom": 0, "magnetic_order": "ferrimagnetic", "kind_of_order_is_decided_in_this_method": false}, "notes_on_the_results": {"notes": ["The plasma frequency is 2.62 eV along b, 2.56 at 3° from the normal to the bc plane and 2.53 at 3° from c, with a root mean square of 2.57.", "The resistivity times λ is 21.7 × 10⁻¹⁶ Ω m² along b, 22.6 at 18° from a and 22.7 at 18° from the normal to the ab plane, with a harmonic mean of 22.3.", "The mean plasma frequency is 1.91 eV for the majority spin and 1.73 eV for the minority spin, which add in squares. In these sums the two spins have 0.29 and 0.21 states per eV and atom, with root-mean-square velocities of 2.78 and 2.96 × 10⁵ m/s. With one relaxation time, the current's spin polarisation is 10%, in favour of the majority spin.", "The remaining notes are on the crystal's structure and ground state.", "The magnetic order is undecided, since the lowest states are too close to rank with confidence. DFT often gives a metal weak moments that the real one lacks, so this one's may not be real."]}, "run_times": {"this_property": ["r²SCAN single point with band energies, 9 runs (18 atoms, 336 k-points, spin-polarised): from 67 s (bands at 509 k-points) to 3.4 min (bands at 222 k-points) on 16 vCPUs, summing to 22 min.", "BoltzTraP2, band interpolation and Boltzmann transport, 4 runs (18 atoms): from 3 s (17 bands, 87 irreducible k-points) to 12 s (17 bands, 1,526 irreducible k-points) on 4 vCPUs (AMD EPYC), summing to 23 s.", "Together these used 5.9 vCPU-hours."]}}